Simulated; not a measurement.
{"formula": "BaY2Se4", "space_group": "Pnma", "property": "relaxed structure and formation energy", "method": {"name": "r²SCAN+rVV10", "program": "dft", "known_error": "On compounds with a large volume per atom in our tests, it missed measured formation enthalpies by 0.06 eV per atom and volumes by 1.7% on average. Its competing phases and elements may have used one too. Put on one zero, their energies agreed within 0.13 meV per atom in nine of ten, but about one magnetic run in fifty ended in another state."}, "notes": ["A learned potential took the relaxation's first steps, and DFT finished it. No distortion of lower symmetry was looked for, except any that an order of spins or orbitals brings, so the crystal may be unstable against one.", "The hull is built from a list of measured and predicted phases of these elements, in the same method. Most of those were relaxed by a learned potential and then loosely by DFT, which in a few left the potential's cell as it was.", "In our tests the cohesive energies of 22 transition metals missed by 0.4 eV per atom on average, and a compound carries its elements' errors in proportion.", "A label such as Y1 counts that element's sites, in the structure's order.", "The formation energy is relative to bcc Ba, hcp Y (ferromagnetic in r²SCAN+rVV10, unlike the real metal; the moments lower that metal by about 40 meV per Y atom) and trigonal Se.", "The gap in r²SCAN+rVV10 is typically 20 to 30% too narrow, by our tests."], "values": {"formation_energy_eV_per_atom": -2.323, "energy_above_hull_meV_per_atom": 0, "cohesive_energy_eV_per_atom": 5.43, "band_gap_eV": 1.73, "gap_is_direct": true, "least_direct_gap_eV": 1.73, "density_g_per_cm3": 5.21, "volume_Å3_per_atom": 28.71, "magnetic_order": "none", "dimensions_of_bonding": 3, "is_polar": false, "nearest_neighbours_Å": {"Y–Se": 2.82, "Ba–Se": 3.3}, "neighbours": {"Ba": "8 Se at 3.30 to 3.49 Å", "Y1 and Y2": "6 Se at 2.82 to 2.89 Å [YSe₆ octahedron, angles 84 to 103°]", "Se1 and Se3": "3 Y at 2.82 to 2.88 Å and 2 Ba at 3.30 to 3.32 Å", "Se2": "3 Y (2 at 2.88 and 1 at 2.89 Å) and 2 Ba at 3.36 Å", "Se4": "3 Y (2 at 2.83 and 1 at 2.87 Å) and 2 Ba at 3.46 and 3.49 Å"}, "lowest_mixture_of_other_formulas": [{"formula": "Y2Se3", "space_group": "Fddd", "share_of_atoms": 0.714, "formation_energy_eV_per_atom": -2.192, "structure_is_from": "the Materials Project"}, {"formula": "BaSe", "space_group": "Fm-3m", "share_of_atoms": 0.286, "formation_energy_eV_per_atom": -2.395, "structure_is_from": "the Materials Project"}], "energy_above_that_mixture_meV_per_atom": -73}, "measured": ["Measured: density 5.17 g/cm³ (CaFe2O4 type, X-ray).", "Measured: density 5.23 g/cm³ (CaFe2O4 type, pycnometric)."], "structure": {"cell": {"a": 12.729, "b": 4.182, "c": 15.1}, "sites": [["Ba", "4c", 0.2408, 0.25, 0.1645], ["Y", "4c", 0.0648, 0.25, 0.3915], ["Y", "4c", 0.0795, 0.25, 0.9003], ["Se", "4c", 0.0855, 0.25, 0.5773], ["Se", "4c", 0.2935, 0.25, 0.8363], ["Se", "4c", 0.3733, 0.25, 0.5253], ["Se", "4c", 0.4762, 0.25, 0.2832]], "relaxed_in": "r²SCAN+rVV10", "before_relaxation": {"source": "a calculated one from the Materials Project", "space_group": "Pnma", "cell": {"a": 12.819, "b": 4.206, "c": 15.188}, "sites": [["Ba", "4c", 0.2407, 0.25, 0.1645], ["Y", "4c", 0.0644, 0.25, 0.391], ["Y", "4c", 0.0794, 0.25, 0.9], ["Se", "4c", 0.0846, 0.25, 0.5764], ["Se", "4c", 0.2936, 0.25, 0.8373], ["Se", "4c", 0.3746, 0.25, 0.5248], ["Se", "4c", 0.4759, 0.25, 0.2832]]}}, "notes_on_the_results": {"notes": ["Through its 8 Se, Ba shares faces with 2 Ba and 2 Y, edges with 5 Y, and corners with 2 Ba and 8 Y. Through its 6 Se, Y1 shares faces with 2 Ba, edges with 4 Y, and corners with 6 Ba and 4 Y (Y–Se–Y 120 to 132°). Through its 6 Se, Y2 shares edges with 5 Ba and 4 Y, and corners with 2 Ba and 4 Y (Y–Se–Y 120 to 132°).", "Learned potentials relaxed some other structures of this formula and put them higher, and DFT didn't calculate them. The nearest are in space groups I4_1/amd and Fd-3m, and are estimated to lie about 115 and 160 meV per atom higher.", "The relaxed crystal is itself among the listed phases, one from the Materials Project, and the Materials Project or the COD lists a sample in its space group.", "No moments survive from a start with parallel spins.", "The band gap is direct, at Γ."]}, "run_times": {"relaxation_and_ground_state": ["r²SCAN+rVV10 single point, 2 runs (28 atoms): 18 s (12 k-points, spin-polarised) and 20 s (60 k-points) on 16 vCPUs (AMD EPYC).", "r²SCAN+rVV10 relaxation (28 atoms, 12 k-points, 5 steps): 21 s on 16 vCPUs (AMD EPYC).", "r²SCAN+rVV10 single point with band energies, 2 runs (28 atoms, 12 k-points): 14 s (bands at 4 k-points) and 34 s (bands at 45 k-points) on 16 vCPUs (AMD EPYC).", "Together these used 29 vCPU-minutes."]}}